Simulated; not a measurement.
{"formula": "Zr2NbSe4", "space_group": "C2/m", "property": "electric field gradients and quadrupole couplings", "method": {"name": "r²SCAN", "program": "dft", "known_error": "In our tests on 74 crystals, none a known magnet or with a U, 83 quadrupole couplings lay typically 10% from the measured ones, but small ones can be far off, and in four salts with nearly degenerate d orbitals Fe's Mössbauer splittings were mostly 1.6 to 3 times too large."}, "notes": ["The gradients are for atoms at rest. Vzz is the tensor's principal value of largest size. A coupling is the size of eQVzz/h, for the isotope's tabulated quadrupole moment Q (Stone, IAEA, INDC(NDS)-0833, 2021). A site's number counts its element's sites in the structure's order.", "The gradients are those of the magnetic state, whose order, uneven filling of the orbitals or slight distortion can give a site a gradient or an asymmetry that the structure's symmetry forbids. Where it makes a site's atoms differ, the largest is given. An NQR line leaves out the hyperfine field of that order, which would split it.", "The remaining notes are on the crystal's structure and ground state.", "r²SCAN can give a metal moments that are too large, or that the real one lacks, and can choose the wrong order."], "caution": "Some of these results are doubtful; see the notes after them.", "values": {"sites": {"Zr": {"Vzz_1e21_V_per_m2": -5.55, "asymmetry": 0.13, "isotope": "91Zr", "quadrupole_coupling_size_MHz": 23.6, "highest_NQR_line_MHz": 7.06}, "Nb": {"Vzz_1e21_V_per_m2": -3.43, "asymmetry": 0.75, "Vzz_axis": "at 32° to its shortest bond (to Se)", "isotope": "93Nb", "quadrupole_coupling_size_MHz": 26.5, "highest_NQR_line_MHz": 4.21}, "Se1": {"Vzz_1e21_V_per_m2": -4.39, "asymmetry": 0.19}, "Se2": {"Vzz_1e21_V_per_m2": -4.21, "asymmetry": 0.75}}}, "structure": {"cell": {"a": 14.474, "b": 3.652, "c": 6.624, "beta": 116.9}, "sites": [["Zr", "4i", 0.2531, 0, 0.2778], ["Nb", "2a", 0, 0, 0], ["Se", "4i", 0.1143, 0, 0.4446], ["Se", "4i", 0.3729, 0, 0.0432]], "relaxed_in": "r²SCAN", "starting_structure": "a calculated one from the Alexandria database"}, "ground_state": {"method": "r²SCAN", "program": "dft", "energy_above_hull_meV_per_atom": 79, "magnetic_order": "antiferromagnetic"}, "notes_on_the_results": {"notes": ["By Löwdin's projections, Nb's d orbitals hold 4.23 electrons, and dxy + dx²−y² − (dxz + dyz)/2 − dz² is −0.03, with z along the axis of Vzz. These counts move charge from anions to cations, so they compare only between sites with like neighbours, and to about 0.03 electron. A positive imbalance makes Vzz more positive, but uneven p orbitals, which aren't counted, often outweigh it.", "At Zr, Se1 and Se2, a coarser mesh of k-points may change the gradient by up to a quarter, or by 0.04 × 10²¹ V/m² where it is small."]}, "run_times": {"this_property": ["r²SCAN single point with electric field gradients, 2 runs (14 atoms, spin-polarised): 2.0 min (7×7×7 k-mesh) and 4.5 min (9×9×9 k-mesh) on 16 vCPUs (Intel Xeon).", "r²SCAN single point (14 atoms, 392 k-points, spin-polarised): 82 s on 16 vCPUs (AMD EPYC).", "Together these used 2.1 vCPU-hours."]}}